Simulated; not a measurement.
{"formula": "Rb3LiCr2O8", "space_group": "P-3m1", "property": "electric field gradients and quadrupole couplings", "method": {"name": "r²SCAN", "program": "dft", "known_error": "In our tests on 74 crystals, 83 quadrupole couplings of various elements lay typically 10% from the measured ones, and within 25% four times in five, though small ones can be far off."}, "notes": ["The gradients are for atoms at rest. Vzz is the tensor's principal value of largest size. A coupling is the size of eQVzz/h, for the isotope's tabulated quadrupole moment Q (Stone, IAEA, INDC(NDS)-0833, 2021). A site's number counts its element's sites in the structure's order.", "The remaining notes are on the crystal's structure and ground state.", "In a chromate or an alkali metal's vanadate, the gap in r²SCAN can be too wide, as four were by 15 to 23% in our tests."], "structure": {"cell": {"a": 5.836, "c": 7.677}, "sites": [["Rb", "1a", 0, 0, 0], ["Rb", "2d", "1/3", "2/3", 0.3271], ["Li", "1b", 0, 0, 0.5], ["Cr", "2d", "1/3", "2/3", 0.7541], ["O", "2d", "1/3", "2/3", 0.9654], ["O", "6i", 0.18, 0.82, 0.6799]], "relaxed_in": "r²SCAN", "starting_structure": "a calculated one from the Alexandria database"}, "values": {"sites": {"Rb1": {"Vzz_1e21_V_per_m2": -4.67, "asymmetry": 0.0, "isotope": "87Rb", "quadrupole_coupling_size_MHz": 15.1, "highest_NQR_line_MHz": 7.54}, "Rb2": {"Vzz_1e21_V_per_m2": 2.05, "asymmetry": 0.0, "isotope": "87Rb", "quadrupole_coupling_size_MHz": 6.63, "highest_NQR_line_MHz": 3.32}, "Li": {"Vzz_1e21_V_per_m2": -0.026, "asymmetry": 0.0, "Vzz_axis": "along c", "isotope": "7Li", "quadrupole_coupling_size_MHz": 0.026, "highest_NQR_line_MHz": 0.013}, "Cr": {"Vzz_1e21_V_per_m2": -1.05, "asymmetry": 0.0, "isotope": "53Cr", "quadrupole_coupling_size_MHz": 3.82, "highest_NQR_line_MHz": 1.91}, "O1": {"Vzz_1e21_V_per_m2": 2.74, "asymmetry": 0.0, "isotope": "17O", "quadrupole_coupling_size_MHz": 1.69, "highest_NQR_line_MHz": 0.508}, "O2": {"Vzz_1e21_V_per_m2": 3.59, "asymmetry": 0.35, "isotope": "17O", "quadrupole_coupling_size_MHz": 2.22, "highest_NQR_line_MHz": 0.652}}}, "ground_state": {"method": "r²SCAN", "program": "dft", "energy_above_hull_meV_per_atom": 24, "magnetic_order": "none"}, "run_times": {"this_property": ["r²SCAN single point with electric field gradients (14 atoms, 240 k-points): 22 s on 4 vCPUs (Intel Xeon)."]}}